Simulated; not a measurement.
{"formula": "La4SnBiSe2", "space_group": "P2/m", "property": "orbital make-up of the electronic states", "method": {"name": "r²SCAN+rVV10, with Löwdin's projections of the states", "program": "our DFT code", "known_error": "In our tests on 61 crystals, our DFT code and VASP agreed within 0.05 eV on a centre and 1 point on a share nine times in ten, but another choice of orbitals often changes a share by 10 to 60% of itself, and typically moves a centre by 0.1 eV, or by 0.3 for an early metal's d and 0.7 for a metal's p."}, "notes": ["Our DFT code projects the states on free atoms' orbitals, made orthogonal by Löwdin's method, and our own script averages over energy, so counts and shares are approximate.", "A shell's centre is the mean energy of the middle 80% of its filled states, over all its element's atoms, and its marks are the means around their 10% and 90% points. Its count includes its share of the bonds, so a formally empty shell has one too.", "Energies are from the Fermi level, and states are counted down to −12 eV, or −17 for La 5d, Sn 5s, Sn 5p, Bi 6s, Bi 6p and Se 4p. A shell may have gaps between its marks, so its centre is a mean and needn't be a level. Weight in a distant band can pull a mark far out, and the centre too.", "Densities of states are of both spins, and are converged to about 5%, except beside narrow peaks and in dips. Those at the Fermi level are averaged over about 0.1 eV, so beside a steep edge they take in its tail.", "The rest of the states lies in shells that aren't named, such as most elements' outer s, or in no orbital, as between the atoms. Most metals' empty p shells aren't projected on, so their neighbours' counts and shares take in part of that weight.", "The d shell of La is wide enough to take in part of the neighbours' states, so its weight in the filled states and at the Fermi level can be too high.", "The f shell of La is empty in the free atom, so its count is mixed in from other states, and its weight in the filled states and at the Fermi level depends much on the projection.", "These states are calculated without spin–orbit coupling, which would split Bi 6p, Se 4p and Sn 5p."], "values": {"filled_shells": {"La 5d": {"electrons_per_atom": 2.0, "centre_eV": -2.57, "lower_mark_eV": null, "upper_mark_eV": -0.6}, "La 4f": {"electrons_per_atom": 0.2, "centre_eV": -1.86, "lower_mark_eV": -4.4, "upper_mark_eV": -0.3}, "Sn 5s": {"electrons_per_atom": 1.3, "centre_eV": -6.79, "lower_mark_eV": -6.9, "upper_mark_eV": -5.9}, "Sn 5p": {"electrons_per_atom": 3.0, "centre_eV": -1.26, "lower_mark_eV": -2.2, "upper_mark_eV": -0.7}, "Bi 6s": {"electrons_per_atom": 1.5, "centre_eV": -10.7, "lower_mark_eV": -10.8, "upper_mark_eV": -10.6}, "Bi 6p": {"electrons_per_atom": 3.6, "centre_eV": -2.17, "lower_mark_eV": -2.9, "upper_mark_eV": -1.4}, "Se 4p": {"electrons_per_atom": 4.5, "centre_eV": -4.12, "lower_mark_eV": -4.6, "upper_mark_eV": -3.4}}, "states_at_the_fermi_level_per_eV_per_atom": 0.32, "mean_states_per_eV_per_atom_in_ranges_from_the_fermi_level": {"−1.5 to 0 eV": 0.55, "−0.3 to 0 eV": 0.27, "0 to 0.3 eV": 0.45, "0 to 1.5 eV": 0.84}, "shares_at_the_fermi_level_percent": {"La 5d": 70, "La 4f": 12, "Sn 5p": 6, "Se 4p": 4, "Bi 6p": 3, "the rest": 5}, "states_at_the_fermi_level_per_eV_per_atom_of_its_element": {"La 5d": 0.44, "La 4f": 0.078, "Sn 5s": 0.001, "Sn 5p": 0.16, "Bi 6s": 0.001, "Bi 6p": 0.085, "Se 4p": 0.046}}, "structure": {"cell": {"a": 7.708, "b": 4.519, "c": 7.834, "beta": 109.71}, "sites": [["La", "2m", 0.26, 0, 0.758], ["La", "2n", 0.2574, 0.5, 0.2485], ["Sn", "1a", 0, 0, 0], ["Bi", "1f", 0, 0.5, 0.5], ["Se", "1e", 0.5, 0.5, 0], ["Se", "1g", 0.5, 0, 0.5]], "relaxed_in": "r²SCAN+rVV10", "starting_structure": "a calculated one from the Alexandria database"}, "ground_state": {"method": "r²SCAN+rVV10", "program": "our DFT code", "energy_above_hull_meV_per_atom": 24, "magnetic_order": "none"}, "notes_on_the_results": {"notes": ["Part of La 5d lies far down, among the s bands, which pull its lower mark down to −7.5 eV, so that isn't given as a value.", "Within 1.5 eV of the Fermi level the density of states, per eV and atom and averaged over about 0.1 eV, is highest (2.48) at the upper end of that range. Within 1.5 eV of the Fermi level it is lowest (0.14) at −0.50 eV."]}, "run_times": {"this_property": ["Our DFT code, r²SCAN+rVV10 single point with density of states (8 atoms, 200 k-points, 1,215-point k-mesh for the density of states): 41 s on 16 vCPUs (AMD EPYC)."]}}